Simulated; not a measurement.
{"formula": "LiNdTi2O6", "space_group": "Pmc2_1", "property": "band gap", "method": {"name": "HSE06, without phonons or spin–orbit coupling", "program": "our DFT code"}, "notes": ["HSE06's band edges were sought on its k-mesh, at points where the ground state's bands lie at or near their edges, and where its own levels pointed to a narrower gap. So a place that symmetry doesn't fix is usually taken from those bands, and is only rough.", "Real 4f levels can lie within the gap, and absorb light below it.", "Coordinates of k are in the reciprocal axes of the conventional cell.", "The remaining notes are on the crystal's structure and ground state.", "Nd is calculated as trivalent, with its 4f electrons held in the core, so their moment and levels are left out. Its PAW file is pslibrary's, regenerated with an added f projector that was set by agreement with VASP."], "structure": {"cell": {"a": 7.62, "b": 5.329, "c": 5.54}, "sites": [["Li", "2a", 0, 0.2106, 0], ["Nd", "2b", 0.5, 0.2354, 0.0782], ["Ti", "4c", 0.2332, 0.2619, 0.6006], ["O", "2a", 0, 0.1521, 0.6319], ["O", "2b", 0.5, 0.3257, 0.647], ["O", "4c", 0.2135, 0.4439, 0.9342], ["O", "4c", 0.2976, 0.0398, 0.3548]], "relaxed_in": "r²SCAN", "starting_structure": "a calculated one from the Materials Project"}, "values": {"band_gap_eV": 4.72, "gap_type": "indirect", "valence_top_at": "zone-boundary point k = (0.5, 0.5, 0)", "conduction_bottom_at": "near k = (0.25, 0, 0)", "least_direct_gap_eV": 4.81, "least_direct_gap_at": "near k = (0, 0.14, 0.14)"}, "ground_state": {"method": "r²SCAN", "program": "our DFT code", "energy_above_hull_meV_per_atom": 13, "band_gap_eV": 3.53, "magnetic_order_without_4f_moments": "none"}, "notes_on_the_results": {"on_the_method": {"known_error": "In our tests on 35 oxides of early transition metals to which it gave over 4 eV, HSE06's gap was always wider than the measured one, mostly an edge of absorption, by 1.0 eV on average."}}, "run_times": {"this_property": ["Our DFT code, HSE06 single point with band energies (20 atoms, 24 k-points, bands at 9 k-points): 2.1 min on 16 vCPUs (AMD EPYC)."]}}